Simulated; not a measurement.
{"formula": "ZnIn2SnP4", "space_group": "I-42m", "property": "pair of antisites", "of": {"defect": "In and Sn on each other's sites", "charge": 0}, "method": {"name": "r²SCAN supercell, relaxed in a fixed cell", "program": "dft", "known_error": "It wasn't checked against measurement; in our tests larger cells changed it by up to 0.52 eV, and may change it by more where the two atoms aren't neighbours or leave their sites."}, "notes": ["Two nearby atoms of unlike elements, from among In, Sn and Zn, were exchanged in a supercell of 64 atoms that repeats every 11.6 Å, and all atoms were relaxed in the fixed cell.", "Only the neutral defect was calculated, though in a crystal with a gap a charged one may cost less.", "The values leave out spin–orbit coupling."], "structure": {"cell": {"a": 5.775, "c": 11.587}, "sites": [["Zn", "2a", 0, 0, 0], ["In", "4d", 0, 0.5, 0.25], ["Sn", "2b", 0, 0, 0.5], ["P", "8i", 0.2401, 0.2401, 0.1189]], "relaxed_in": "r²SCAN", "starting_structure": "a calculated one, made by putting other elements into a structure from the Materials Project or the Crystallography Open Database and relaxing it with the learned potential PET-OMat"}, "values": {"energy_to_exchange_two_nearby_atoms_eV": 0.17}, "ground_state": {"method": "r²SCAN", "program": "dft", "energy_above_hull_meV_per_atom": 8, "magnetic_order": "none"}, "notes_on_the_results": {"notes": ["The cheapest pair is In–Sn (4.09 Å), whose exchange takes 0.17 eV.", "The mean distance to the atoms that were nearest to each site goes from 2.55 to 2.53 Å with Sn on In's site (4 P) and from 2.53 to 2.55 Å with In on Sn's site (4 P).", "The crystal's gap in r²SCAN is 1.08 eV, and the swap leaves no level deep in it, and no free electrons or holes.", "A learned potential (PET-OMat) gave DFT its first guesses, and found no other low minimum by pushing the atoms around this pair, leaving aside any in which it goes back. Also relaxed: In–Zn (4.09 Å), 0.01 eV higher; Sn–Zn (4.08 Å), 0.61 eV higher.", "The remaining notes are on the crystal's structure and ground state.", "At its size, the gap in r²SCAN is typically 20 to 40% too narrow, by our tests, and can be under half the real one."]}, "run_times": {"this_property": ["The learned potential PET-OMat, relaxations of a supercell with an antisite pair (64 atoms, 3 defect positions): 27 s on 16 vCPUs (AMD EPYC).", "r²SCAN relaxation in a fixed cell, 4 runs (64 atoms, 9 k-points, 4 steps): 29 to 42 s each on 16 vCPUs (AMD EPYC), summing to 2.4 min.", "r²SCAN single point, 8 runs (64 atoms): from 36 s (16 k-points) to 59 s (9 k-points, spin-polarised) on 16 vCPUs (AMD EPYC), summing to 6.5 min.", "r²SCAN single point, 2 runs (8 atoms): 6 s (72 k-points) and 9 s (128 k-points) on 4 vCPUs (AMD EPYC).", "Together these used 2.5 vCPU-hours.", "Its runs, timed or not, include those on the perfect crystal."]}}